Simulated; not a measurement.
{"formula": "Cu2ZnSiS4", "space_group": "I-42m", "property": "point defect", "of": {"defect": "P on Si's site"}, "method": {"name": "r²SCAN supercell at one k-point, searched from several starting structures in PBEsol, corrected for its size, and set against HSE06's band edges", "program": "VASP 6.6.1, with our DFT code for the band edges and the permittivity, and pydefect 0.10.1 for the correction"}, "notes": ["Charges from +1 to −3 were calculated, in a supercell of 48 atoms whose images lie 9.8 Å apart. There, at one mean-value k-point, away from Γ, VASP relaxed 19 defect structures with PBEsol, and then, with r²SCAN, the best at each charge that the defect held. A relaxation stops, often at its first step in the second functional, once it is predicted to gain under 4 meV more in the first or 8 meV in the second, and that gain is counted. One that runs out of steps may have up to 50 meV left. The size correction (after Kumagai and Oba) uses a static permittivity of 8.4 to 9.4 by axis.", "The remaining notes are on the crystal's structure and ground state.", "r²SCAN puts Cu's and Ag's filled d levels too high, so such a compound's gap is typically 0.6 to 1.1 eV too narrow, and can close."], "caution": "Some of these results are doubtful; see the notes after them.", "structure": {"cell": {"a": 5.225, "c": 10.486}, "sites": [["Cu", "4d", 0, 0.5, 0.25], ["Zn", "2a", 0, 0, 0], ["Si", "2b", 0, 0, 0.5], ["S", "8i", 0.2333, 0.2333, 0.3772]], "relaxed_in": "r²SCAN", "starting_structure": "a calculated one from the Alexandria database"}, "values": {"host_band_gap_eV": 2.54, "stable_charges": [1, 0, -1], "transition_levels": [{"charges": "+1/0", "above_valence_band_eV": 1.54, "below_conduction_band_eV": 1.01}, {"charges": "0/-1", "above_valence_band_eV": 1.8, "below_conduction_band_eV": 0.74}], "formation_energy_with_fermi_level_at_valence_band_top_eV": {"+1": 0.2, "0": 1.74, "-1": 3.54, "-2": 6.19, "-3": 9.23}, "formation_energy_with_fermi_level_in_mid_gap_eV": 1.47, "growth_for_these_energies": {"favours_the_defect": "most", "chemical_potentials_from_elements_at_0_K_eV": {"P": -0.11, "Si": -1.19}, "in_equilibrium_with": ["solid SiS₂ from the Materials Project", "solid ZnS from the Materials Project", "solid Cu₂P₇ from the Materials Project", "solid Cu₃SiS₄ from Alexandria"]}, "unpaired_electrons": {"+1": 0, "0": 1, "-1": 0}, "capture_of_a_carrier": {"charge_before": 0, "captures": "hole", "zero_phonon_line_eV": 1.54, "relaxation_energy_eV": 0.47, "mean_phonon_energy_meV": 33, "huang_rhys_factor": 14.2, "classical_barrier_to_nonradiative_capture_eV": 0.61, "emission_peak_if_radiative_eV": 1.07, "emission_width_at_300_K_eV": 0.39}}, "ground_state": {"method": "r²SCAN", "program": "our DFT code", "energy_above_hull_meV_per_atom": 0, "magnetic_order": "none"}, "notes_on_the_results": {"notes": ["Aligned by the mean electrostatic potential, HSE06's valence-band top lies 0.73 eV below r²SCAN's, and its conduction-band bottom 0.15 eV above r²SCAN's, whose gap is 1.67 eV with the supercell's settings. Unless it is said below, a deep level stays put while those edges move, so its depth changes by that edge's shift.", "At a charge of +1, it has 4 S at 2.11 Å, where Si had 4 S at 2.15 Å. At a charge of 0, with one unpaired electron and 75% of the atoms' spin on one P and four S, it has 4 S at 2.23 Å, where Si had 4 S at 2.15 Å. At a charge of −1, it has 4 S at 2.32 to 2.38 Å, where Si had 4 S at 2.15 Å.", "At a charge of −3 it or the atoms near it can rearrange, but the best such structure that was found misses being stable by 0.60 eV where it comes nearest: it has 1 Zn at 2.34 Å and 3 S at 2.40 Å, where Si had 4 S at 2.15 Å (of which 1 S is now 3.02 Å away), and lies 0.8 Å off the site, and one Zn atom has moved 0.7 Å towards the defect's site.", "At a charge of 0 the defect can capture a hole from the valence-band top, which frees 1.54 eV. The atoms then move, by 2.0 amu^½ Å in mass-weighted distance, and give 0.47 eV to phonons, so the emission peaks at 1.07 eV. Of that relaxation, 0.07 eV is the correction for the cell's size, mostly for the ions' polarisation beyond it. The motion and its forces are only those within the cell. By the forces that set off that motion, the phonons' mean energy is 33 meV, and so the Huang–Rhys factor is 14. That makes the band 0.29 eV wide at half its height in the cold, and 0.39 eV at 300 K. The two states' parabolas cross 0.61 eV up, which is the classical barrier to capture without light. Any error in HSE06's gap passes into these energies. Stiff modes rule the phonons' mean energy, so the Huang–Rhys factor is a lower bound. In our tests in GaN, this method's emission peaks were 0.15 to 0.9 eV too low.", "The size correction reaches 2.0 eV, so the energy at a charge of −3 is less sure. Only the nearest neighbours are listed, so longer bonds may be left out. HSE06 often makes so wide a gap too narrow, by a few tenths of an eV or, in the widest, by over 2 eV, so levels may lie further from one edge or both than is given, and one just inside the true gap may be missed. The edges' error also passes into the formation energies of charged states, and of those with a shallow or localised carrier.", "Another form of this crystal is 4 meV per atom lower, so this one may be unstable to a distortion that this supercell can't hold."], "on_the_method": {"known_error": "Twenty donors' levels were 0.15 eV from measured ones on average, but the seven deeper than 0.1 eV were 0.4 off and the worst 1.4; formation energies were 0.5 eV off for Schottky and Frenkel pairs, nearly all in halides, and a like calculation of neutral oxygen vacancies was 0.8 eV off."}}, "run_times": {"this_property": ["Our DFT code, r²SCAN single point (8 atoms, 75 k-points): 6 s on 4 vCPUs (AMD EPYC).", "Our DFT code, HSE06 single point with band energies (8 atoms, 75 k-points, bands at 3 k-points): 46 s on 16 vCPUs (AMD EPYC).", "Our DFT code, r²SCAN single point with band energies (8 atoms, 147 k-points, bands at 4 k-points): 6 s on 4 vCPUs (AMD EPYC).", "Our DFT code, r²SCAN DFPT Γ-point phonons, permittivity and Born charges with their ground state (8 atoms, 5×5×5 k-mesh, further k-points of its own for the field's response): 24 s on 16 vCPUs (AMD EPYC).", "pydefect, finite-size charge corrections, 22 runs: 2 to 3 s each on 4 vCPUs, summing to 47 s.", "Its runs, timed or not, include those on the perfect crystal, and any on an element, but not those behind its hull of competing phases."]}}